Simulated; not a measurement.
{"formula": "C11H10Cl2N2O4", "space_group": "P-1", "property": "relaxed structure and formation energy", "method": {"name": "r²SCAN+rVV10", "program": "dft", "known_error": "On molecular and organic crystals with hydrogen in our tests, none with a Hubbard U, it put 14 formation energies 0.1 eV per atom below their measured enthalpies, and made volumes 5% too small, on average. Its competing phases and elements may have used any of our builds. Put on one zero, their energies agreed within 0.13 meV per atom in nine of ten, but about one magnetic run in fifty ended in another state."}, "notes": ["The hull is built from a list of measured and predicted phases of these elements, in the same method. Most of those were relaxed by a learned potential and then loosely by DFT, which in a few left the potential's cell as it was.", "The formation energy leaves out zero-point energy, which matters with so much hydrogen, and in our tests those of compounds rich in N–H bonds lay 0.06 to 0.19 eV per atom below their measured enthalpies.", "The cohesive energy is relative to free atoms, and not to free molecules.", "An organic compound can lie far above the hull and still keep, since its bonds change only over high barriers.", "The groups are judged by their atoms' distances, and leave out bonds to metals.", "A label such as C1 counts that element's sites, in the structure's order.", "The formation energy is relative to graphite, H₂ molecules, O₂ molecules, N₂ molecules and Cl₂ molecules.", "Our list of phases has no other structure of this formula, so none was compared.", "In a crystal of molecules, the gap in r²SCAN+rVV10 was typically 35 to 45% narrower than by G₀W₀ in our tests."], "values": {"formation_energy_eV_per_atom": -0.337, "energy_above_hull_meV_per_atom": 280, "cohesive_energy_eV_per_atom": 4.88, "band_gap_eV": 2.52, "gap_is_direct": true, "least_direct_gap_eV": 2.52, "density_g_per_cm3": 1.67, "volume_Å3_per_atom": 10.47, "magnetic_order": "none", "covalent_groups_of_non_metals_per_formula_unit": {"C11H10Cl2N2O4": 1}, "dimensions_of_bonding": 0, "is_polar": false, "nearest_neighbours_Å": {"H–O": 1.0, "H–N": 1.02, "C–H": 1.08, "C–O": 1.23, "C–N": 1.3, "C–C": 1.38, "C–Cl": 1.73}, "neighbours": {"C1 and C8": "2 O at 1.23 to 1.32 Å (122 to 123° apart) and 1 C at 1.46 to 1.50 Å", "C2 and C5": "2 H at 1.09 to 1.10 Å (104 to 105° apart) and 2 C at 1.50 to 1.52 Å (C–C–C 112 to 114°)", "C3 and C4": "1 N at 1.30 to 1.38 Å and 2 C at 1.40 to 1.50 Å", "C6, C7 and C11": "1 H at 1.08 Å and 2 C at 1.38 to 1.40 Å (C–C–C 117 to 119°)", "C9 and C10": "2 C at 1.38 to 1.39 Å (122 to 123° apart) and 1 Cl at 1.73 Å", "H1, H4, H5, H6, H7, H8 and H9": "1 C at 1.08 to 1.10 Å", "H2 and H10": "1 O at 1.00 to 1.01 Å, facing 1 O at 1.59 to 1.64 Å (O–H···O 174 to 178°)", "H3": "1 N at 1.02 Å, facing 1 O at 1.83 Å (N–H···O 131°)", "O1 and O4": "1 H at 1.00 to 1.01 Å and 1 C at 1.31 to 1.32 Å", "O2 and O3": "1 C at 1.23 to 1.24 Å", "N1": "1 H at 1.02 Å, 1 N at 1.32 Å and 1 C at 1.38 Å (N–N–C 121°)", "N2": "1 C at 1.30 Å and 1 N at 1.32 Å (C–N–N 121°)", "Cl1 and Cl2": "1 C at 1.73 Å"}, "lowest_mixture_of_other_formulas": [{"formula": "NH4Cl", "space_group": "P-43m", "share_of_atoms": 0.414, "formation_energy_eV_per_atom": -0.706, "structure_is_from": "the Materials Project"}, {"formula": "C", "share_of_atoms": 0.328}, {"formula": "CO2", "space_group": "Pa-3", "share_of_atoms": 0.155, "formation_energy_eV_per_atom": -1.384, "structure_is_from": "the Materials Project"}, {"formula": "H2O", "space_group": "R-3", "share_of_atoms": 0.103, "formation_energy_eV_per_atom": -1.067, "structure_is_from": "the Materials Project"}], "energy_above_that_mixture_meV_per_atom": 280}, "structure": {"cell": {"a": 7.003, "b": 8.488, "c": 11.25, "alpha": 98.74, "beta": 104.86, "gamma": 104.88}, "sites": [["C", "2i", 0.0146, 0.1695, 0.4074], ["C", "2i", 0.0192, 0.304, 0.3349], ["C", "2i", 0.1393, 0.3231, 0.9317], ["C", "2i", 0.1584, 0.6156, 0.354], ["C", "2i", 0.1791, 0.4698, 0.411], ["C", "2i", 0.1807, 0.1855, 0.9749], ["C", "2i", 0.239, 0.4857, 0.0063], ["C", "2i", 0.2977, 0.7828, 0.4244], ["C", "2i", 0.3246, 0.2137, 0.0922], ["C", "2i", 0.3806, 0.5066, 0.1233], ["C", "2i", 0.4268, 0.3735, 0.1696], ["H", "2i", 0.0447, 0.261, 0.2452], ["H", "2i", 0.103, 0.0632, 0.6043], ["H", "2i", 0.0844, 0.8294, 0.2354], ["H", "2i", 0.1087, 0.0603, 0.915], ["H", "2i", 0.1381, 0.6853, 0.6922], ["H", "2i", 0.1691, 0.4942, 0.5072], ["H", "2i", 0.2084, 0.5919, 0.9723], ["H", "2i", 0.3358, 0.4602, 0.4229], ["H", "2i", 0.4605, 0.6061, 0.739], ["H", "2i", 0.4671, 0.098, 0.4344], ["O", "2i", 0.1044, 0.9803, 0.6603], ["O", "2i", 0.1098, 0.1983, 0.5205], ["O", "2i", 0.2902, 0.9127, 0.3878], ["O", "2i", 0.4338, 0.7853, 0.531], ["N", "2i", -0.0001, 0.709, 0.1877], ["N", "2i", 0.0232, 0.586, 0.243], ["Cl", "2i", 0.3848, 0.044, 0.1424], ["Cl", "2i", 0.4885, 0.2926, 0.7851]], "relaxed_in": "r²SCAN+rVV10", "before_relaxation": {"source": "a measured one from the Crystallography Open Database", "space_group": "P-1", "cell": {"a": 7.279, "b": 8.805, "c": 11.669, "alpha": 95.15, "beta": 107.48, "gamma": 108.91}, "sites": [["C", "2i", 0.0161, 0.1728, 0.4082], ["C", "2i", 0.0221, 0.3063, 0.3361], ["C", "2i", 0.1418, 0.3383, 0.9346], ["C", "2i", 0.1624, 0.6122, 0.3493], ["C", "2i", 0.1808, 0.4704, 0.4096], ["C", "2i", 0.1876, 0.2099, 0.9827], ["C", "2i", 0.241, 0.4983, 0.0033], ["C", "2i", 0.3062, 0.7791, 0.4184], ["C", "2i", 0.3313, 0.2439, 0.0985], ["C", "2i", 0.3843, 0.5253, 0.1194], ["C", "2i", 0.4324, 0.4008, 0.1696], ["H", "2i", 0.059, 0.277, 0.269], ["H", "2i", 0.071, 0.057, 0.608], ["H", "2i", 0.086, 0.82, 0.22], ["H", "2i", 0.095, 0.083, 0.936], ["H", "2i", 0.128, 0.694, 0.701], ["H", "2i", 0.168, 0.492, 0.499], ["H", "2i", 0.199, 0.598, 0.972], ["H", "2i", 0.323, 0.473, 0.426], ["H", "2i", 0.455, 0.564, 0.752], ["H", "2i", 0.469, 0.099, 0.441], ["O", "2i", 0.073, 0.9746, 0.6597], ["O", "2i", 0.085, 0.199, 0.5188], ["O", "2i", 0.304, 0.9033, 0.3788], ["O", "2i", 0.4357, 0.7827, 0.5248], ["N", "2i", 0.0024, 0.7001, 0.1832], ["N", "2i", 0.0265, 0.58, 0.2412], ["Cl", "2i", 0.3928, 0.0844, 0.1551], ["Cl", "2i", 0.4873, 0.275, 0.7959]]}}, "measured": ["Measured at 295 K: a = 7.279 Å, b = 8.805 Å, c = 11.669 Å, α = 95.15°, β = 107.48° and γ = 108.91° (Acta Crystallographica C, 1996; COD 2005665). The relaxed volume is 8.0% smaller. In the measured cell, the relaxed fractional coordinates put the farthest atom 0.41 Å from its measured place."], "notes_on_the_results": {"notes": ["DFT reaches this structure both by itself and after a learned potential has taken the relaxation's first steps. No distortion of lower symmetry was looked for, except any that an order of spins or orbitals brings, so the crystal may be unstable against one.", "Its volume ends 8% smaller than in the measured structure from which it began. The calculation leaves out thermal and zero-point expansion.", "The strongest bonds, judged by their lengths, form separate C₁₁H₁₀O₄N₂Cl₂ groups, and the shortest contact between those is H–O at 1.59 Å. Between atoms other than H it is O–O at 2.60 Å.", "No moments survive from a start with parallel spins.", "The band gap is direct, at a point near k = (−0.36, 0.43, 0.32). The valence bands are as high at a point near k = (−0.23, 0.31, 0.11), to within 0.01 eV. The conduction bands are as low at the zone-boundary point k = (−0.5, 0.5, 0.5), to within 0.01 eV. Here k is in the reciprocal axes of the conventional cell."]}, "run_times": {"relaxation_and_ground_state": ["The learned potential PET-MAD, first guess at the structure, which DFT may not use (58 atoms): 43 s on 4 vCPUs (AMD EPYC).", "r²SCAN+rVV10 single point, 2 runs (58 atoms, 18 k-points, spin-polarised): 15 s each on 16 vCPUs (AMD EPYC).", "r²SCAN+rVV10 relaxation, 5 runs (58 atoms): from 9 s (12 k-points, 2 steps) to 47 s (18 k-points, 16 steps) on 16 vCPUs (AMD EPYC), summing to 1.8 min.", "r²SCAN+rVV10 single point with band energies, 3 runs (58 atoms, 18 k-points): from 19 s (bands at 78 k-points) to 27 s (bands at 60 k-points) on 16 vCPUs (AMD EPYC), summing to 65 s.", "Together these used 57 vCPU-minutes."]}}